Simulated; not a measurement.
{"formula": "KCe(SO4)2·H2O", "space_group": "P2_1/c", "property": "relaxed structure and formation energy", "method": {"name": "r²SCAN+U (U = 1 eV on Ce)", "program": "dft", "known_error": "On oxides and halides of Ce and uranium in our tests, it missed measured formation enthalpies by 0.04 eV per atom on average."}, "notes": ["The hull is built from a list of measured and predicted phases of these elements, in the same method. Most of those were relaxed by a learned potential and then loosely by DFT, which in a few left the potential's cell as it was.", "The energies of the metals with a U, and of O₂, F₂ and Cl₂, each have a shift that is fitted to measured formation enthalpies.", "A label such as H1 counts that element's sites, in the structure's order.", "The formation energy is relative to bcc K, Ce's fitted energy, H₂ molecules, orthorhombic S₈ and O₂'s fitted energy.", "Our list of phases has no other structure of this formula, so none was compared.", "The electrons with a U may settle in several states, and this is the lowest that a search found in this cell. The moment on Ce is the spin alone, without the orbital moment, which opposes the spin and is usually larger.", "In our tests on UO₂, CeO₂ and CeF₃, the gap in r²SCAN+U was about 1 to 3 eV too narrow (against the measured gaps in Chen and Kaltsoyannis, J. Phys. Chem. C 126, 11426, 2022; Lukens et al., Chemical Science, 2023; and Itoh et al., Journal of Luminescence, 2009).", "r²SCAN+U can choose the wrong magnetic order, or give one to a crystal that really has none."], "caution": "Some of these results are doubtful; see the notes after them.", "structure": {"cell": {"a": 10.151, "b": 8.525, "c": 10.329, "beta": 118.29}, "sites": [["K", "4e", 0.2153, 0.183, 0.1916], ["Ce", "4e", 0.2654, 0.6625, 0.0387], ["H", "4e", 0.2701, 0.5129, 0.4219], ["H", "4e", 0.3975, 0.0125, 0.0826], ["S", "4e", 0.0444, 0.6318, 0.1766], ["S", "4e", 0.4827, 0.689, 0.8939], ["O", "4e", 0.0447, 0.7458, 0.068], ["O", "4e", 0.064, 0.7117, 0.3108], ["O", "4e", 0.0998, 0.0483, 0.3869], ["O", "4e", 0.172, 0.5227, 0.2115], ["O", "4e", 0.3003, 0.5373, 0.5246], ["O", "4e", 0.3326, 0.6142, 0.83], ["O", "4e", 0.4049, 0.0833, 0.6103], ["O", "4e", 0.4724, 0.6709, 0.3037], ["O", "4e", 0.4765, 0.2354, 0.454]], "relaxed_in": "r²SCAN+U (U = 1 eV on Ce)", "before_relaxation": {"source": "a measured one from the Crystallography Open Database", "space_group": "P2_1/c", "cell": {"a": 10.116, "b": 8.588, "c": 10.382, "beta": 118.39}, "sites": [["K", "4e", 0.217, 0.1864, 0.1944], ["Ce", "4e", 0.2639, 0.6632, 0.0347], ["H", "4e", 0.286, 0.515, 0.445], ["H", "4e", 0.393, 0.024, 0.085], ["S", "4e", 0.045, 0.6315, 0.1758], ["S", "4e", 0.4835, 0.6864, 0.8892], ["O", "4e", 0.0439, 0.7443, 0.0681], ["O", "4e", 0.0652, 0.7103, 0.3091], ["O", "4e", 0.0985, 0.0474, 0.3861], ["O", "4e", 0.1723, 0.5253, 0.2091], ["O", "4e", 0.3027, 0.5388, 0.5283], ["O", "4e", 0.3344, 0.6124, 0.8303], ["O", "4e", 0.4048, 0.0791, 0.6112], ["O", "4e", 0.4724, 0.6805, 0.2941], ["O", "4e", 0.4758, 0.2395, 0.4621]]}}, "values": {"formation_energy_eV_per_atom": -2.116, "energy_above_hull_meV_per_atom": 3, "band_gap_eV": 2.02, "gap_is_direct": true, "least_direct_gap_eV": 2.02, "density_g_per_cm3": 3.29, "volume_Å3_per_atom": 13.12, "magnetic_order": "ferromagnetic", "kind_of_order_is_decided_in_this_method": false, "net_moment_μB_per_formula_unit": 1.0, "dimensions_of_bonding": 3, "is_polar": false, "nearest_neighbours_Å": {"H–O": 0.98, "S–O": 1.47, "Ce–O": 2.44, "K–O": 2.79}, "neighbours": {"K": "9 O at 2.79 to 3.15 Å [1 more O at 3.61 Å]", "Ce": "9 O at 2.44 to 2.67 Å [1 more O at 3.35 Å]", "H1 and H2": "1 O at 0.98 Å, facing 1 O at 1.86 to 1.92 Å (O–H···O 156 to 162°)", "S1 and S2": "4 O at 1.47 to 1.49 Å", "O1, O2, O3, O4, O6 and O9": "1 S at 1.47 to 1.49 Å, 1 Ce at 2.45 to 2.67 Å and 1 K at 2.79 to 3.00 Å", "O5": "2 H at 0.98 Å (106° apart), 1 Ce at 2.60 Å and 1 K at 2.94 Å", "O7 and O8": "1 S at 1.47 to 1.49 Å, 1 Ce at 2.44 to 2.54 Å and 1 K at 3.15 Å"}, "shortest_distances_of_other_pairs_Å": {"K–S": 3.52}, "lowest_mixture_of_other_formulas": [{"formula": "KCe(SO4)2", "space_group": "P-1", "share_of_atoms": 0.8, "formation_energy_eV_per_atom": -2.374, "structure_is_from": "the Materials Project"}, {"formula": "H2O", "space_group": "Cmc2_1", "share_of_atoms": 0.2, "formation_energy_eV_per_atom": -1.094, "structure_is_from": "the Materials Project"}], "energy_above_that_mixture_meV_per_atom": 3}, "measured": ["Measured at 293 K: a = 10.116 Å, b = 8.588 Å, c = 10.382 Å and β = 118.39° (Jemmali et al., Acta Crystallographica C, 2005; COD 2015026). The relaxed volume is 0.8% smaller. In the measured cell, the relaxed fractional coordinates put every atom but H within 0.13 Å of its measured place, and every H within 0.22 Å. A measured place of H is often rough, above all where it was found with X-rays, which hardly see H and put it too near the atom that it is bonded to.", "Measured: volume 13.23 Å³/atom (293 K, diffraction)."], "notes_on_the_results": {"notes": ["DFT reaches this structure both by itself and after a learned potential has taken the relaxation's first steps. No distortion of lower symmetry was looked for, except any that an order of spins or orbitals brings, so the crystal may be unstable against one.", "The lowest orders that were compared lie within 1 meV per magnetic atom of each other, so in this method the crystal would order only below about 10 K, if at all, unless other pairs of spins couple more strongly.", "Through its 9 O, Ce shares edges with 2 S, and corners with 4 S. Through its 4 O, each S shares an edge with 1 Ce, and corners with 2 Ce. That count leaves out K.", "The relaxed crystal is itself among the listed phases, one from the Materials Project, and the Materials Project or the COD lists a sample in its space group.", "The magnetic order is undecided, since the lowest states are too close to rank with confidence.", "Occupations of the f shells' natural orbitals, out of 1 for each spin, with U = 1 eV on Ce: Ce, majority 1.00, 0.02 × 3, 0.01 × 3 and minority 0.02, 0.01 × 6.", "The band gap is direct, at the zone-boundary point k = (0.5, 0, 0). Both edges of the gap belong to the majority spin. The valence bands are as high at Γ, to within 0.01 eV. Here k is in the reciprocal axes of the conventional cell."]}, "run_times": {"relaxation_and_ground_state": ["The learned potential PET-MAD, first guess at the structure, which DFT may not use (60 atoms): 30 s on 4 vCPUs (AMD EPYC).", "r²SCAN+U single point, 26 runs: from 29 s (60 atoms, 8 k-points, spin-polarised, light settings) to 14 min (60 atoms, 60 k-points, spin-polarised) on 16 vCPUs (AMD EPYC), summing to 66 min.", "r²SCAN+U search for the lowest filling of the orbitals, 3 runs (60 atoms, 6 k-points, spin-polarised, light settings): 52 s to 3.9 min each on 16 vCPUs (AMD EPYC), summing to 8.3 min.", "r²SCAN+U relaxation, 2 runs (60 atoms, spin-polarised, 9 steps): 6.6 min (8 k-points) and 10 min (16 k-points) on 16 vCPUs (AMD EPYC).", "r²SCAN+U single point with band energies, 2 runs (60 atoms, 60 k-points, bands at 27 k-points, spin-polarised): 5.6 to 6.0 min each on 16 vCPUs (AMD EPYC).", "Together these used 27 vCPU-hours."]}}